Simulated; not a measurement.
{"formula": "Ba2Pd4Bi3As", "space_group": "P-4m2", "property": "relaxed structure and formation energy", "method": {"name": "r²SCAN+rVV10", "program": "dft"}, "notes": ["A learned potential took the relaxation's first steps, and DFT finished it. No distortion of lower symmetry was looked for, except any that an order of spins or orbitals brings, so the crystal may be unstable against one.", "The values with spin–orbit coupling rest on a further run, with no atom moved. All the others leave it out. In our tests on four compounds of Pb, formation energies lay 0.12 eV per atom below measured enthalpies on average without the coupling, and 0.03 below with it.", "The hull is built from a list of measured and predicted phases of these elements, in the same method. Most of those were relaxed by a learned potential and then loosely by DFT, which in a few left the potential's cell as it was.", "In our tests the cohesive energies of 22 transition metals missed by 0.4 eV per atom on average, and a compound carries its elements' errors in proportion.", "Without spin–orbit coupling, which lowers free atoms of Tl, Pb, Bi and Po, the cohesive energy is too high.", "The states at the Fermi level are averaged over about 0.1 eV.", "A label such as Pd1 counts that element's sites, in the structure's order.", "Our list of phases has no other structure of this formula, so none was compared."], "structure": {"cell": {"a": 4.822, "c": 10.684}, "sites": [["Ba", "2g", 0, 0.5, 0.253], ["Pd", "1a", 0, 0, 0], ["Pd", "1b", 0.5, 0.5, 0], ["Pd", "2g", 0, 0.5, 0.612], ["Bi", "1c", 0.5, 0.5, 0.5], ["Bi", "2g", 0, 0.5, 0.8727], ["As", "1d", 0, 0, 0.5]], "relaxed_in": "r²SCAN+rVV10", "before_relaxation": {"source": "a calculated one from the Alexandria database", "space_group": "P-4m2", "cell": {"a": 4.891, "c": 10.813}, "sites": [["Ba", "2g", 0, 0.5, 0.2517], ["Pd", "1a", 0, 0, 0], ["Pd", "1b", 0.5, 0.5, 0], ["Pd", "2g", 0, 0.5, 0.6112], ["Bi", "1c", 0.5, 0.5, 0.5], ["Bi", "2g", 0, 0.5, 0.8722], ["As", "1d", 0, 0, 0.5]]}}, "values": {"formation_energy_eV_per_atom": -0.71, "energy_above_hull_meV_per_atom": 36, "cohesive_energy_eV_per_atom": 4.0, "band_gap_eV": 0.0, "states_at_fermi_level_per_eV_per_atom": 0.54, "unenhanced_sommerfeld_coefficient_mJ_per_K2_per_mol_of_atoms": 1.28, "density_g_per_cm3": 9.37, "volume_Å3_per_atom": 24.84, "magnetic_order": "none", "formation_energy_with_spin_orbit_eV_per_atom": -0.685, "band_gap_with_spin_orbit_eV": 0.0, "states_at_fermi_level_with_spin_orbit_per_eV_per_atom": 0.52, "dimensions_of_bonding": 3, "is_polar": false, "nearest_neighbours_Å": {"Pd–As": 2.69, "Pd–Bi": 2.69, "Ba–Bi": 3.57}, "neighbours": {"Ba": "6 Bi (2 at 3.57 and 4 at 3.66 Å), 2 As at 3.57 Å and 9 Pd (4 at 3.62, 4 at 3.70 and 1 at 3.84 Å) [1 more Bi at 4.06 Å]", "Pd1 and Pd2": "4 Bi at 2.77 Å, 4 Pd at 3.41 Å and 4 Ba at 3.62 Å", "Pd3": "3 Bi (2 at 2.69 and 1 at 2.78 Å), 2 As at 2.69 Å and 5 Ba (4 at 3.70 and 1 at 3.84 Å)", "Bi1": "4 Pd at 2.69 Å and 4 Ba at 3.57 Å", "Bi2": "5 Pd (4 at 2.77 and 1 at 2.78 Å) and 4 Ba at 3.66 Å [1 more Ba at 4.06 Å]", "As": "4 Pd at 2.69 Å and 4 Ba at 3.57 Å [distorted AsPd₄Ba₄ triangular dodecahedron]"}, "lowest_mixture_of_other_formulas": [{"formula": "BaPd2Bi2", "space_group": "P2_1/m", "share_of_atoms": 0.75, "formation_energy_eV_per_atom": -0.706, "structure_is_from": "the Materials Project"}, {"formula": "BaPd2As2", "space_group": "I4/mmm", "share_of_atoms": 0.25, "formation_energy_eV_per_atom": -0.866, "structure_is_from": "the Materials Project"}], "energy_above_that_mixture_meV_per_atom": 36}, "notes_on_the_results": {"notes": ["The formation energy is relative to bcc Ba, fcc Pd (ferromagnetic in r²SCAN+rVV10, unlike the real metal; the moments lower that metal by about 10 meV per Pd atom), rhombohedral Bi and grey As.", "No lower state came from starting with parallel or opposed spins."], "on_the_method": {"known_error": "On compounds with a large volume per atom in our tests, it missed measured formation enthalpies by 0.06 eV per atom and volumes by 1.7% on average. Its competing phases and elements may have used any of our builds. Put on one zero, their energies agreed within 0.13 meV per atom in nine of ten, but about one magnetic run in fifty ended in another state."}}, "run_times": {"relaxation_and_ground_state": ["The learned potential PET-MAD, first guess at the structure, which DFT may not use (10 atoms): 10 s on 4 vCPUs (Intel Xeon).", "r²SCAN+rVV10 single point, 9 runs (10 atoms): from 12 s (128 k-points, light settings) to 24 s (75 k-points, spin-polarised) on 4 vCPUs (AMD EPYC), summing to 3.0 min.", "r²SCAN+rVV10 single point, 2 runs (20 atoms, 64 k-points, spin-polarised, light settings): 12 to 24 s each on 16 vCPUs (AMD EPYC).", "r²SCAN+rVV10 relaxation (10 atoms, 144 k-points, 5 steps): 12 s on 16 vCPUs (AMD EPYC).", "r²SCAN+rVV10 single point with band energies (10 atoms, 192 k-points, bands at 101 k-points): 15 s on 16 vCPUs (AMD EPYC).", "r²SCAN+rVV10 single point with density of states (10 atoms, 72 k-points, 576-point k-mesh for the density of states): 12 s on 16 vCPUs (AMD EPYC).", "r²SCAN+rVV10+SOC single point with density of states (10 atoms, 72 k-points, 576-point k-mesh for the density of states): 41 s on 16 vCPUs (AMD EPYC).", "Together these used 44 vCPU-minutes."]}}